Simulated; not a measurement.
{"formula": "KNbMoO6", "space_group": "P3", "property": "relaxed structure and formation energy", "method": {"name": "r²SCAN", "program": "dft", "known_error": "On oxides and halides in our tests, it missed measured formation enthalpies by 0.07 eV per atom and volumes by 1% on average. Its competing phases and elements may have used any of our builds. Put on one zero, their energies agreed within 0.13 meV per atom in nine of ten, but about one magnetic run in fifty ended in another state."}, "notes": ["A learned potential took the relaxation's first steps, and DFT finished it. No distortion of lower symmetry was looked for, except any that an order of spins or orbitals brings, so the crystal may be unstable against one.", "The hull is built from a list of measured and predicted phases of these elements, in the same method. Most of those were relaxed by a learned potential and then loosely by DFT, which in a few left the potential's cell as it was.", "In our tests the cohesive energies of 22 transition metals missed by 0.4 eV per atom on average, and a compound carries its elements' errors in proportion.", "A label such as O1 counts that element's sites, in the structure's order.", "The formation energy is relative to bcc K, bcc Nb, bcc Mo and O₂ molecules.", "Our list of phases has no other structure of this formula, so none was compared.", "In a wide-gap oxide of Ti, V, Nb, Ta, Mo or W, the gap in r²SCAN is typically 0 to 15% below the measured edge of absorption, by our tests."], "values": {"formation_energy_eV_per_atom": -2.453, "energy_above_hull_meV_per_atom": 48, "cohesive_energy_eV_per_atom": 5.78, "band_gap_eV": 3.66, "gap_is_direct": false, "least_direct_gap_eV": 3.68, "density_g_per_cm3": 3.83, "volume_Å3_per_atom": 15.59, "magnetic_order": "none", "dimensions_of_bonding": 3, "is_polar": true, "nearest_neighbours_Å": {"Mo–O": 1.81, "Nb–O": 1.87, "K–O": 2.74}, "neighbours": {"K": "6 O (3 at 2.74 and 3 at 2.78 Å) [KO₆ octahedron, angles 81 to 100°]", "Nb": "6 O (3 at 1.87 and 3 at 2.16 Å) [NbO₆ octahedron, uneven bonds, angles 75 to 103°]", "Mo": "6 O (3 at 1.81 and 3 at 2.07 Å) [MoO₆ octahedron, uneven bonds, angles 79 to 101°]", "O1": "1 Mo at 1.81 Å, 1 Nb at 2.16 Å (Mo–O–Nb 102°) and 1 K at 2.78 Å", "O2": "1 Nb at 1.87 Å, 1 Mo at 2.07 Å (Nb–O–Mo 104°) and 1 K at 2.74 Å"}, "shortest_distances_of_other_pairs_Å": {"Nb–Mo": 3.1, "K–Nb": 3.99}, "lowest_mixture_of_other_formulas": [{"formula": "K2Mo2O7", "space_group": "P-1", "share_of_atoms": 0.575, "formation_energy_eV_per_atom": -2.25, "structure_is_from": "the Materials Project"}, {"formula": "Nb12MoO33", "space_group": "P1", "share_of_atoms": 0.301, "formation_energy_eV_per_atom": -2.829, "structure_is_by_analogy": true}, {"formula": "KNb5O13", "space_group": "Pbcm", "share_of_atoms": 0.124, "formation_energy_eV_per_atom": -2.877, "structure_is_from": "the Materials Project"}], "energy_above_that_mixture_meV_per_atom": 48}, "structure": {"cell": {"a": 5.273, "c": 5.829}, "sites": [["K", "1a", 0, 0, 0], ["Nb", "1b", "1/3", "2/3", 0.4422], ["Mo", "1c", "2/3", "1/3", 0.5413], ["O", "3d", 0.3959, 0.0041, 0.6834], ["O", "3d", 0.4012, 0.3855, 0.3065]], "relaxed_in": "r²SCAN", "before_relaxation": {"source": "a calculated one from the Alexandria database", "space_group": "P3", "cell": {"a": 5.358, "c": 5.95}, "sites": [["K", "1a", 0, 0, 0], ["Nb", "1b", "1/3", "2/3", 0.4462], ["Mo", "1c", "2/3", "1/3", 0.5382], ["O", "3d", 0.3972, 0.0045, 0.6843], ["O", "3d", 0.4019, 0.3869, 0.3073]]}}, "notes_on_the_results": {"notes": ["Through its 6 O, Nb shares edges with 3 Mo. Through its 6 O, Mo shares edges with 3 Nb. That count leaves out K.", "No moments survive from a start with parallel spins.", "The band gap is indirect, from Γ to M. The least direct gap lies at M."]}, "run_times": {"relaxation_and_ground_state": ["The learned potential PET-MAD, first guess at the structure, which DFT may not use (9 atoms): 14 s on 4 vCPUs (AMD EPYC).", "r²SCAN single point, 2 runs (9 atoms): 12 s (81 k-points, spin-polarised) and 14 s (324 k-points) on 4 vCPUs (Intel Xeon).", "r²SCAN relaxation (9 atoms, 81 k-points, 8 steps): 15 s on 4 vCPUs (Intel Xeon).", "r²SCAN single point with band energies, 2 runs (9 atoms, 81 k-points): 12 s (bands at 57 k-points) and 21 s (bands at 94 k-points) on 4 vCPUs (Intel Xeon).", "Together these used 5.9 vCPU-minutes."]}}